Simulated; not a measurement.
{"material": "amorphous Ge₀.₇Zr₀.₃O₂ on GaN", "family": "amorphous insulators on GaN and silicon carbide", "design": {"channel": "GaN", "host": "Ge", "guest": "Zr", "share": 0.3, "nitrogen": 0}, "what": "one cell of amorphous Ge₀.₇Zr₀.₃O₂", "formula": "Zr11Ge26O74", "method": "Quenched from the melt with the learned potential PET-MAD, which also gave the vibrations, and relaxed with its cell in r²SCAN (our DFT code). The gap with vibrations is from one snapshot, so its difference from the gap at rest is noisy. A gap is at Γ. It passes over one filled level for every 20 anions, and up to as many empty ones that are spread over fewer than ten atoms. The optical permittivity is from r²SCAN in VASP.", "check_against_measurements": {"summary": "Barriers for holes were compared with 18 photoemission values from three groups, mostly of simple oxides on GaN. A change of insulator within one group's values was 0.63 eV off, against 1.03 eV for predicting no change, but among the metal oxides alone it was hardly better than predicting no change. Barriers for electrons failed the same check (1.6 eV off, no better than no change), and oxynitrides, the interface's own dipole and the other properties are unchecked.", "properties": {"barrier for holes": {"bar": "missed, with an error in a change of 0.63 eV, where 0.5 was allowed and predicting no change gives 1.03", "least_change_taken_as_resolved": "0.65 eV"}}, "failed": {"barrier for electrons": "an error in a change of 1.63 eV, against a bar of 0.50 and 1.60 for predicting no change"}}, "known_limit": "Against 12 measured cases on GaN and SiC, ten of this method's conduction edges were within about 0.8 eV, as often high as low. MgO's was about 3 eV too low, and that of an oxide of Al and Ti 1.5 eV too high. So a change in the barrier for electrons between insulators was no better than predicting none.", "caveats": ["By our own rule, a cell is partly crystallised if its cations' strongest Bragg peak is over half a perfect crystal's. Glassy ones have 0.15 to 0.4 of it, and some lie between.", "The hybrid's gaps of these glasses can miss those of real films by about 2 eV either way. Silica's is 9.9 eV against a measured 8.9 (Afanas'ev and Stesmans, 2000), and MgO's barriers on GaN are 2.3 eV for holes and 0.1 for electrons, against a measured 1.2 and 2.8 (Supardan and colleagues, 2019)."], "quench_ps": 14.4, "partly_crystallised": false, "density_g_cm3": 4.268, "optical_permittivity_zz": 3.165, "gap_ev": {"r2scan": 3.869, "hse06": 4.988, "dielectric_dependent_pbe0": 6.398, "dielectric_dependent_pbe0_with_vibrations": 6.177}, "cations": {"Ge": {"anions_around": 4.192, "median_bond_angstrom": 1.753}, "Zr": {"anions_around": 6.182, "median_bond_angstrom": 2.137}}, "largest_force_left_ev_angstrom": 0.044, "structure_from_learned_potential": {"lattice_angstrom": [[11.664, 0.0, 0.0], [0.0, 11.664, 0.0], [0.0, 0.0, 11.664]], "sites_fractional": [["O", 0.9929, 0.8175, 0.4616], ["O", 0.9588, 0.7493, 0.877], ["O", 0.8758, 0.1081, 0.4446], ["O", 0.7593, 0.9729, 0.6096], ["Ge", 0.9131, 0.7636, 0.5744], ["Ge", 0.8459, 0.6856, 0.1319], ["Ge", 0.3481, 0.7249, 0.433], ["Ge", 0.7508, 0.0317, 0.4718], ["O", 0.6036, 0.3875, 0.0364], ["O", 0.0705, 0.2513, 0.1747], ["O", 0.411, 0.0492, 0.8483], ["Ge", 0.9887, 0.509, 0.5482], ["O", 0.4636, 0.457, 0.4114], ["O", 0.7311, 0.7937, 0.7743], ["O", 0.2831, 0.3485, 0.2541], ["Zr", 0.4714, 0.0987, 0.6661], ["Ge", 0.1412, 0.6017, 0.3204], ["O", 0.8973, 0.1251, 0.1939], ["O", 0.6704, 0.3287, 0.4444], ["Ge", 0.3314, 0.315, 0.6429], ["O", 0.0578, 0.98, 0.045], ["Ge", 0.7258, 0.459, 0.4852], ["O", 0.2845, 0.6057, 0.3648], ["Ge", 0.5915, 0.222, 0.3788], ["O", 0.3433, 0.9495, 0.6736], ["O", 0.9194, 0.156, 0.9748], ["Ge", 0.2968, 0.939, 0.8349], ["O", 0.1133, 0.7382, 0.2656], ["O", 0.4907, 0.9739, 0.292], ["O", 0.6241, 0.123, 0.7623], ["O", 0.0477, 0.1392, 0.636], ["O", 0.443, 0.2282, 0.3568], ["O", 0.5434, 0.9264, 0.6279], ["Ge", 0.1996, 0.0167, 0.068], ["O", 0.4758, 0.2716, 0.6289], ["O", 0.5926, 0.6332, 0.9571], ["O", 0.5687, 0.7288, 0.6501], ["O", 0.7964, 0.2558, 0.6635], ["O", 0.0344, 0.3894, 0.6187], ["Ge", 0.9858, 0.803, 0.3129], ["Zr", 0.8957, 0.9856, 0.0766], ["Zr", 0.9534, 0.2456, 0.5543], ["O", 0.924, 0.585, 0.0445], ["O", 0.8447, 0.8203, 0.0719], ["O", 0.2813, 0.4138, 0.7398], ["O", 0.6762, 0.5664, 0.3985], ["O", 0.2499, 0.1465, 0.0047], ["O", 0.2085, 0.0445, 0.2184], ["Zr", 0.7569, 0.4546, 0.0092], ["O", 0.2991, 0.8537, 0.3827], ["Zr", 0.2057, 0.4754, 0.8817], ["Ge", 0.8712, 0.8496, 0.8098], ["O", 0.9463, 0.864, 0.681], ["O", 0.6895, 0.1529, 0.9969], ["O", 0.6193, 0.1108, 0.4766], ["O", 0.6494, 0.2076, 0.2408], ["O", 0.9454, 0.6263, 0.632], ["Zr", 0.766, 0.1416, 0.8486], ["Ge", 0.6206, 0.9073, 0.2628], ["O", 0.3916, 0.8123, 0.8162], ["Zr", 0.3936, 0.6697, 0.9306], ["Ge", 0.9395, 0.6031, 0.8922], ["Ge", 0.4333, 0.8164, 0.6645], ["O", 0.8597, 0.3625, 0.1036], ["O", 0.0379, 0.2466, 0.4058], ["O", 0.1002, 0.4987, 0.222], ["Zr", 0.0394, 0.104, 0.3219], ["O", 0.8432, 0.9758, 0.8851], ["O", 0.1812, 0.3874, 0.0246], ["O", 0.2745, 0.343, 0.5037], ["Ge", 0.3938, 0.1461, 0.9641], ["Ge", 0.5349, 0.5722, 0.3465], ["O", 0.038, 0.5064, 0.8453], ["O", 0.2812, 0.916, 0.989], ["Ge", 0.36, 0.3534, 0.3818], ["O", 0.9646, 0.9379, 0.2561], ["O", 0.2289, 0.6366, 0.9145], ["O", 0.7061, 0.4846, 0.6376], ["Ge", 0.1629, 0.3735, 0.169], ["Ge", 0.5754, 0.6695, 0.1139], ["O", 0.3882, 0.4881, 0.9586], ["Ge", 0.5009, 0.3972, 0.9291], ["Ge", 0.9358, 0.2368, 0.0987], ["Ge", 0.6779, 0.8428, 0.6316], ["O", 0.164, 0.9752, 0.7771], ["O", 0.6393, 0.7686, 0.2131], ["O", 0.4372, 0.2681, 0.8919], ["O", 0.7238, 0.5959, 0.1224], ["Ge", 0.6164, 0.1233, 0.1215], ["O", 0.1534, 0.0377, 0.4371], ["O", 0.7663, 0.751, 0.5461], ["Zr", 0.624, 0.6175, 0.782], ["O", 0.7203, 0.92, 0.3754], ["O", 0.8859, 0.6958, 0.2752], ["O", 0.7957, 0.5554, 0.8599], ["O", 0.7795, 0.3265, 0.8689], ["Ge", 0.7188, 0.3641, 0.7346], ["O", 0.873, 0.4371, 0.4742], ["O", 0.289, 0.176, 0.6908], ["O", 0.4624, 0.6084, 0.7825], ["O", 0.3662, 0.0727, 0.5098], ["Zr", 0.3316, 0.0143, 0.3565], ["O", 0.5916, 0.4287, 0.8047], ["O", 0.07, 0.5808, 0.4485], ["Zr", 0.1938, 0.0518, 0.6154], ["O", 0.5189, 0.5564, 0.2007], ["O", 0.683, 0.9896, 0.1485], ["O", 0.4925, 0.706, 0.3992], ["O", 0.3391, 0.7308, 0.5831], ["O", 0.4464, 0.7392, 0.0775], ["O", 0.4695, 0.1203, 0.0912]]}, "structure_after_r2scan": {"lattice_angstrom": [[11.561, 0.023, -0.041], [0.023, 12.004, -0.448], [-0.041, -0.448, 11.443]], "sites_fractional": [["O", 0.9933, 0.8163, 0.4643], ["O", 0.9433, 0.73, 0.8736], ["O", 0.8817, 0.1021, 0.4649], ["O", 0.7635, 0.9614, 0.6136], ["Ge", 0.9144, 0.7597, 0.5739], ["Ge", 0.8301, 0.6899, 0.1267], ["Ge", 0.3511, 0.7271, 0.4184], ["Ge", 0.7552, 0.028, 0.4842], ["O", 0.6029, 0.4004, 0.0451], ["O", 0.0758, 0.2558, 0.1627], ["O", 0.4185, 0.0587, 0.8573], ["Ge", 0.9926, 0.5124, 0.5344], ["O", 0.4635, 0.4532, 0.4029], ["O", 0.725, 0.7904, 0.7714], ["O", 0.2925, 0.3431, 0.24], ["Zr", 0.4811, 0.099, 0.6615], ["Ge", 0.1409, 0.6003, 0.3048], ["O", 0.906, 0.1197, 0.2105], ["O", 0.6714, 0.3232, 0.4638], ["Ge", 0.3401, 0.3088, 0.636], ["O", 0.0561, 0.9846, 0.0433], ["Ge", 0.7244, 0.4563, 0.4896], ["O", 0.2843, 0.6071, 0.3529], ["Ge", 0.5938, 0.2157, 0.3961], ["O", 0.3511, 0.9596, 0.6753], ["O", 0.9004, 0.1506, 0.9941], ["Ge", 0.3046, 0.9516, 0.8365], ["O", 0.1073, 0.7308, 0.2558], ["O", 0.4993, 0.9835, 0.2855], ["O", 0.6337, 0.1209, 0.7542], ["O", 0.0587, 0.1599, 0.6451], ["O", 0.4472, 0.2217, 0.3579], ["O", 0.5457, 0.9214, 0.6148], ["Ge", 0.1976, 0.0256, 0.0699], ["O", 0.4842, 0.2639, 0.6219], ["O", 0.5805, 0.6608, 0.9476], ["O", 0.5609, 0.7302, 0.6461], ["O", 0.8166, 0.2977, 0.6668], ["O", 0.0528, 0.405, 0.6036], ["Ge", 0.9819, 0.7973, 0.3121], ["Zr", 0.8941, 0.9805, 0.0829], ["Zr", 0.9639, 0.2607, 0.5627], ["O", 0.9116, 0.5803, 0.0415], ["O", 0.8431, 0.8172, 0.0691], ["O", 0.2923, 0.4132, 0.7339], ["O", 0.6782, 0.5453, 0.387], ["O", 0.2467, 0.1507, 0.0127], ["O", 0.2045, 0.0473, 0.2253], ["Zr", 0.7649, 0.4415, 0.0286], ["O", 0.3151, 0.8481, 0.3564], ["Zr", 0.2117, 0.4742, 0.8769], ["Ge", 0.8644, 0.8395, 0.8181], ["O", 0.9465, 0.8553, 0.6928], ["O", 0.6627, 0.1555, 0.0004], ["O", 0.6231, 0.1086, 0.4909], ["O", 0.6588, 0.1957, 0.2574], ["O", 0.9476, 0.6279, 0.626], ["Zr", 0.7606, 0.1416, 0.8652], ["Ge", 0.6272, 0.9126, 0.2556], ["O", 0.3884, 0.8204, 0.8109], ["Zr", 0.3805, 0.6844, 0.9239], ["Ge", 0.9358, 0.5887, 0.8874], ["Ge", 0.4316, 0.8235, 0.6567], ["O", 0.8506, 0.354, 0.1363], ["O", 0.0401, 0.2362, 0.4059], ["O", 0.1091, 0.4946, 0.1997], ["Zr", 0.0356, 0.0838, 0.3435], ["O", 0.8379, 0.9675, 0.8973], ["O", 0.1996, 0.3763, 0.007], ["O", 0.2798, 0.3344, 0.4971], ["Ge", 0.3932, 0.1596, 0.975], ["Ge", 0.5347, 0.5632, 0.3414], ["O", 0.0375, 0.4927, 0.8445], ["O", 0.2838, 0.9256, 0.9894], ["Ge", 0.3642, 0.3461, 0.3735], ["O", 0.9642, 0.9275, 0.2583], ["O", 0.2198, 0.6363, 0.9107], ["O", 0.6997, 0.4977, 0.6406], ["Ge", 0.1719, 0.3666, 0.1522], ["Ge", 0.5608, 0.6729, 0.1098], ["O", 0.3915, 0.5048, 0.9552], ["Ge", 0.5009, 0.4071, 0.9336], ["Ge", 0.9313, 0.2321, 0.1231], ["Ge", 0.6766, 0.8359, 0.6267], ["O", 0.1688, 0.9875, 0.7816], ["O", 0.6386, 0.775, 0.202], ["O", 0.4336, 0.2777, 0.9076], ["O", 0.7106, 0.599, 0.1091], ["Ge", 0.6087, 0.119, 0.1321], ["O", 0.1552, 0.02, 0.4479], ["O", 0.767, 0.7459, 0.5361], ["Zr", 0.6064, 0.619, 0.7737], ["O", 0.7294, 0.9253, 0.3691], ["O", 0.8744, 0.6985, 0.2723], ["O", 0.7944, 0.5255, 0.8488], ["O", 0.7737, 0.3188, 0.8858], ["Ge", 0.7407, 0.3959, 0.7559], ["O", 0.8729, 0.4355, 0.4704], ["O", 0.2997, 0.181, 0.6948], ["O", 0.4457, 0.6105, 0.769], ["O", 0.3703, 0.0691, 0.5073], ["Zr", 0.3346, 0.0076, 0.351], ["O", 0.5919, 0.435, 0.8098], ["O", 0.0609, 0.582, 0.4288], ["Zr", 0.1957, 0.0581, 0.625], ["O", 0.5098, 0.5629, 0.1933], ["O", 0.6847, 0.9898, 0.1398], ["O", 0.4982, 0.6961, 0.4039], ["O", 0.3284, 0.749, 0.5695], ["O", 0.4261, 0.7376, 0.0867], ["O", 0.4596, 0.1281, 0.1074]]}, "run_times": ["r²SCAN and HSE06 on the channel's crystal in our DFT code (4 atoms): 11 s on 16 vCPUs (Intel Xeon).", "melt, quench and vibrations of the glass with PET-MAD, 6 runs (111 atoms): 2,036 to 2,471 s each on 4 vCPUs (AMD EPYC).", "r²SCAN relaxation of the glass in our DFT code, 6 runs (111 atoms): 193 to 718 s each on 16 vCPUs (AMD EPYC, Intel Xeon).", "levels of the glass in our DFT code, once with HSE06 and twice with dielectric-dependent PBE0, 6 runs (111 atoms): 294 to 1,999 s each on 16 vCPUs (AMD EPYC, Intel Xeon).", "melt and quench of the insulator on the channel with PET-MAD, 10 runs (297 atoms): 1,372 to 2,050 s each on 16 vCPUs (AMD EPYC).", "r²SCAN relaxation of the stack in our DFT code, 10 runs (387 atoms): 404 to 2,737 s each on 16 vCPUs (AMD EPYC, Intel Xeon)."]}